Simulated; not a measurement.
{"formula": "AgCd2GaSe4", "space_group": "Pmn2_1", "property": "phonon spectrum", "method": {"name": "harmonic phonons by finite displacements in r²SCAN+rVV10", "program": "The DFT code for the forces and phonopy 4.13 for the dynamical matrices, with our own scripts for the force constants, their interpolation and the sums", "known_error": "In our tests of r²SCAN on insulators without moments, the highest optical frequency at Γ, without any longitudinal shift, was typically 1.3% from the measured one (91 crystals) and the entropy at 298 K 1.2% (62), with nine in ten within about 6 and 4%, but one soft polar mode was 30% too low. Those tests had phonopy's usual interpolation, and not this one, which hasn't been tested against measurement. It's least sure for the softest sound waves, which it can make too stiff or too soft, and so for the displacements, above all in layers, chains or molecules."}, "notes": ["The force constants are from frozen waves at 8 distinct wavevectors, on a superlattice that is at least 13 Å across.", "The LO–TO splitting is from Born charges and ε∞ found by perturbation theory with r²SCAN.", "The optical frequencies at Γ are without the shift of the longitudinal modes.", "The sums over the modes are given whether or not the crystal survives to each temperature, and leave out anharmonicity and thermal expansion.", "An instability between the calculated wavevectors could be missed, as could a weak one to a uniform strain.", "The Debye temperature is that of a Debye spectrum with the same mean frequency, and can lie far from the usual one, which rests on the sound waves.", "Wavevectors q are in the reciprocal axes of the conventional cell.", "The remaining notes are on the crystal's structure and ground state.", "r²SCAN+rVV10 puts Cu's and Ag's filled d levels too high, so such a compound's gap is typically 0.6 to 1.1 eV too narrow, and can close."], "structure": {"cell": {"a": 8.481, "b": 7.217, "c": 6.912}, "sites": [["Ag", "2a", 0, 0.1579, 0], ["Cd", "4b", 0.2466, 0.3252, 0.495], ["Ga", "2a", 0, 0.8228, 0.4997], ["Se", "2a", 0, 0.1367, 0.6183], ["Se", "2a", 0, 0.822, 0.1513], ["Se", "4b", 0.2369, 0.6744, 0.6128]], "relaxed_in": "r²SCAN+rVV10", "starting_structure": "a calculated one from the Open Quantum Materials Database"}, "values": {"has_imaginary_modes": false, "highest_frequency_cm-1": 260, "optical_frequencies_at_gamma_cm-1": [27, 30, 31, 31, 42, 43, 50, 50, 51, 59, 61, 62, 68, 72, 103, 107, 118, 122, 129, 133, 135, 150, 152, 157, 160, 165, 171, 172, 172, 173, 176, 180, 185, 187, 188, 199, 200, 202, 207, 238, 244, 244, 244, 248, 249], "highest_longitudinal_frequency_at_gamma_cm-1": 260, "frequencies_at_zone_boundary_cm-1": {"q = (0, 1/2, 0)": [25, 26, 29, 30, 32, 33, 34, 35, 39, 44, 48, 57, 60, 64, 66, 68, 80, 85, 114, 116, 123, 127, 131, 134, 150, 156, 156, 163, 164, 168, 172, 172, 178, 180, 182, 182, 191, 192, 196, 200, 206, 208, 242, 242, 244, 247, 251, 258], "q = (0, 0, 1/2)": [27, 27, 27, 27, 32, 32, 32, 32, 40, 40, 48, 48, 62, 62, 62, 62, 91, 91, 119, 119, 126, 126, 136, 136, 156, 156, 161, 161, 162, 162, 175, 175, 178, 178, 184, 184, 190, 190, 196, 196, 208, 208, 242, 242, 247, 247, 254, 254], "q = (1/2, 0, 0)": [27, 27, 29, 29, 35, 35, 43, 43, 51, 51, 62, 62, 63, 63, 66, 66, 73, 73, 111, 111, 125, 125, 131, 131, 154, 154, 160, 160, 168, 168, 169, 169, 175, 175, 184, 184, 193, 193, 202, 202, 205, 205, 237, 237, 245, 245, 258, 258], "q = (1/2, 0, 1/2)": [28, 28, 33, 33, 37, 37, 40, 40, 43, 43, 56, 56, 62, 62, 66, 66, 96, 96, 103, 103, 125, 125, 135, 135, 156, 156, 161, 161, 164, 164, 171, 171, 179, 179, 184, 184, 193, 193, 196, 196, 207, 207, 238, 238, 249, 249, 255, 255], "q = (0, 1/2, 1/2)": [29, 29, 33, 33, 34, 34, 37, 37, 40, 40, 51, 51, 54, 54, 60, 60, 103, 103, 112, 112, 124, 124, 132, 132, 155, 155, 165, 165, 166, 166, 173, 173, 178, 178, 184, 184, 190, 190, 192, 192, 210, 210, 246, 246, 248, 248, 251, 251], "q = (1/2, 1/2, 1/2)": [31, 31, 34, 34, 38, 38, 44, 44, 47, 47, 53, 53, 57, 57, 60, 60, 107, 107, 116, 116, 120, 120, 123, 123, 155, 155, 158, 158, 169, 169, 172, 172, 181, 181, 187, 187, 188, 188, 193, 193, 209, 209, 244, 244, 247, 247, 254, 254], "q = (1/2, 1/2, 0)": [32, 32, 35, 35, 38, 38, 39, 39, 43, 43, 55, 55, 65, 65, 67, 67, 91, 91, 102, 102, 122, 122, 133, 133, 152, 152, 158, 158, 166, 166, 172, 172, 180, 180, 186, 186, 190, 190, 196, 196, 207, 207, 241, 241, 243, 243, 257, 257]}, "dispersion_cm-1": {"(ζ, 0, 0)": {"ζ = 0": [0, 0, 0, 27, 30, 31, 31, 42, 43, 50, 51, 51, 59, 61, 62, 69, 72, 103, 107, 122, 123, 129, 133, 135, 150, 152, 157, 160, 165, 171, 172, 172, 173, 176, 180, 187, 188, 195, 200, 202, 202, 207, 238, 244, 244, 249, 249, 260], "ζ = 1/4*": [15, 16, 31, 32, 33, 37, 37, 42, 43, 48, 50, 54, 61, 62, 64, 69, 70, 91, 111, 118, 123, 128, 132, 133, 151, 153, 159, 160, 166, 169, 170, 171, 175, 176, 181, 186, 190, 194, 202, 202, 203, 207, 237, 240, 244, 247, 253, 260], "ζ = 1/2": [27, 27, 29, 29, 35, 35, 43, 43, 51, 51, 62, 62, 63, 63, 66, 66, 73, 73, 111, 111, 125, 125, 131, 131, 154, 154, 160, 160, 168, 168, 169, 169, 175, 175, 184, 184, 193, 193, 202, 202, 205, 205, 237, 237, 245, 245, 258, 258]}, "(0, ζ, 0)": {"ζ = 0": [0, 0, 0, 27, 30, 31, 31, 42, 43, 50, 51, 51, 59, 61, 62, 68, 72, 103, 107, 118, 124, 129, 133, 135, 150, 152, 160, 163, 165, 172, 172, 173, 174, 176, 185, 187, 188, 189, 199, 200, 202, 208, 238, 244, 244, 248, 249, 259], "ζ = 1/4*": [17, 18, 27, 31, 33, 37, 37, 41, 42, 44, 49, 51, 57, 59, 62, 66, 71, 102, 111, 117, 121, 128, 133, 135, 151, 153, 157, 164, 167, 169, 170, 173, 176, 177, 184, 187, 188, 190, 198, 201, 204, 207, 239, 243, 244, 247, 250, 259], "ζ = 1/2": [25, 26, 29, 30, 32, 33, 34, 35, 39, 44, 48, 57, 60, 64, 66, 68, 80, 85, 114, 116, 123, 127, 131, 134, 150, 156, 156, 163, 164, 168, 172, 172, 178, 180, 182, 182, 191, 192, 196, 200, 206, 208, 242, 242, 244, 247, 251, 258]}, "(0, 0, ζ)": {"ζ = 0": [0, 0, 0, 27, 30, 31, 31, 42, 43, 50, 51, 51, 59, 61, 62, 68, 73, 103, 107, 118, 122, 131, 133, 135, 150, 152, 157, 163, 165, 171, 172, 172, 173, 179, 180, 185, 188, 197, 199, 201, 202, 207, 238, 244, 244, 249, 249, 260], "ζ = 1/4*": [16, 17, 28, 31, 31, 34, 36, 38, 42, 47, 48, 48, 58, 60, 61, 64, 69, 106, 113, 119, 126, 129, 131, 136, 152, 154, 158, 163, 165, 166, 173, 174, 175, 177, 184, 185, 187, 196, 197, 200, 203, 208, 239, 243, 245, 248, 250, 258], "ζ = 1/2": [27, 27, 27, 27, 32, 32, 32, 32, 40, 40, 48, 48, 62, 62, 62, 62, 91, 91, 119, 119, 126, 126, 136, 136, 156, 156, 161, 161, 162, 162, 175, 175, 178, 178, 184, 184, 190, 190, 196, 196, 208, 208, 242, 242, 247, 247, 254, 254]}}, "density_of_states": {"bin_width_cm-1": 20, "percent_of_modes": [0, 15, 12, 7, 2, 5, 8, 6, 14, 12, 5, 1, 11]}, "mean_frequency_cm-1": 132, "mean_frequency_by_element_cm-1": {"Ag": 73, "Cd": 99, "Ga": 177, "Se": 152}, "debye_temperature_of_the_mean_frequency_K": 253, "widest_gap_cm-1": 27, "branch_groups": [{"branches": 24, "range_cm-1": [0, 137], "kinetic_energy_percent": {"Cd": 35, "Se": 32, "Ag": 22, "Ga": 10}}, {"branches": 18, "range_cm-1": [150, 210], "kinetic_energy_percent": {"Se": 75, "Cd": 20}}, {"branches": 6, "range_cm-1": [237, 260], "kinetic_energy_percent": {"Ga": 54, "Se": 45}}], "zero_point_energy_meV_per_atom": 24.5, "vibrational_free_energy_meV_per_atom": {"50 K": 23, "100 K": 16, "200 K": -11, "298 K": -50, "600 K": -211, "1000 K": -485}, "vibrational_entropy_J_per_K_mol_atoms": {"50 K": 8.4, "100 K": 18.4, "200 K": 32.8, "298 K": 42.1, "600 K": 59.1, "1000 K": 71.8}, "isochoric_heat_capacity_J_per_K_mol_atoms": {"50 K": 10.7, "100 K": 18.1, "200 K": 22.7, "298 K": 23.9, "600 K": 24.7, "1000 K": 24.8}, "isochoric_specific_heat_at_298_K_J_per_g_K": 0.266, "mean_on_site_force_constant_N_per_m": {"Ag": 49, "Cd": 89, "Ga": 156, "Se": 127}, "rms_displacement_along_one_axis_at_298_K_Å": {"Ag": 0.187, "Cd": 0.149, "Ga": 0.118, "Se": 0.129}, "rms_displacement_along_one_axis_at_0_K_Å": {"Ag": 0.056, "Cd": 0.048, "Ga": 0.045, "Se": 0.046}, "rms_displacement_by_axis_at_298_K_Å": {"Ag": {"a": 0.19, "b": 0.192, "c": 0.178}, "Cd": {"a": 0.147, "b": 0.151, "c": 0.149}, "Ga": {"a": 0.12, "b": 0.116, "c": 0.116}, "Se": {"a": 0.128, "b": 0.133, "c": 0.126}}}, "ground_state": {"method": "r²SCAN+rVV10", "program": "dft", "energy_above_hull_meV_per_atom": 2, "magnetic_order": "none"}, "notes_on_the_results": {"notes": ["For the interpolation, each force constant, apart from the dipoles' part, which is summed by Ewald's method, is shared among its pair's periodic images, with weights that fall as the seventh power of their distance, and the shares are then adjusted to meet Born and Huang's conditions of rotational invariance and zero stress. That leaves the modes at the superlattice's own wavevectors as they were calculated.", "The zone's boundary is listed only where a wave doubles the cell. The softest mode there has 42% of its kinetic energy on Ag, 37% on Se and 13% on Cd, and moves the atoms mostly along a. Ag moves furthest.", "The dispersion's lines are in the reciprocal axes of the conventional cell, and run from Γ up to the wave that doubles the primitive cell. A point with * is interpolated, which is least sure for the lowest branches, and can make a real mode imaginary, or an imaginary one real. At ζ = 0 the longitudinal modes have their shift for that direction."]}, "run_times": {"this_property": ["r²SCAN+rVV10 single point, 119 runs: from 35 s (16 atoms, 192 k-points) to 8.1 min (32 atoms, 96 k-points) on 16 vCPUs, summing to 6.4 h.", "r²SCAN DFPT permittivity and Born charges with their ground state (16 atoms, 72 k-points, further k-points of its own for the field's response): 3.8 min on 16 vCPUs (Intel Xeon).", "phonopy, phonon spectrum and thermal properties from given force constants (16 atoms): 2 s on 4 vCPUs (AMD EPYC).", "phonopy, phonon spectrum and thermal properties from given force constants (16 atoms): 17 s on 1 vCPU (Intel Xeon).", "phonopy, phonon density of states from given force constants (16 atoms): 3 s on 1 vCPU (Intel Xeon).", "phonopy, phonon dispersion from given force constants (16 atoms): 1 s on 1 vCPU (Intel Xeon).", "Together these used 104 vCPU-hours."]}}